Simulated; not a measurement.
{"material": "amorphous Hf₀.₉La₀.₁O₁.₆₇N₀.₁₉ on GaN", "family": "amorphous insulators on GaN and silicon carbide", "design": {"channel": "GaN", "host": "Hf", "guest": "La", "share": 0.1, "nitrogen": 0.1}, "what": "band alignment of amorphous Hf₀.₉La₀.₁O₁.₆₇N₀.₁₉ on GaN(0001)", "method": "The line-up is the mean of 10 stacks in r²SCAN, and the insulator's edges are the median of 6 vibrating cells in dielectric-dependent PBE0. All were quenched with the learned potential PET-MAD. The channel's edges are HSE06's, with spin–orbit coupling. The code is our DFT code, but for the channel's lattice and spin–orbit shift and the permittivity, which are VASP's. The interfaces are abrupt, with no interlayer. A stack has a gap if r²SCAN gives it over 0.3 eV at its one k-point. The others are averaged in, and the barriers are unsound if they are the majority. The optical permittivity is from r²SCAN in VASP.", "check_against_measurements": {"summary": "Barriers for holes were compared with 18 photoemission values from three groups, mostly of simple oxides on GaN. A change of insulator within one group's values was 0.63 eV off, against 1.03 eV for predicting no change, but among the metal oxides alone it was hardly better than predicting no change. Barriers for electrons failed the same check (1.6 eV off, no better than no change), and oxynitrides, the interface's own dipole and the other properties are unchecked.", "properties": {"barrier for holes": {"bar": "missed, with an error in a change of 0.63 eV, where 0.5 was allowed and predicting no change gives 1.03", "least_change_taken_as_resolved": "0.65 eV"}}, "failed": {"barrier for electrons": "an error in a change of 1.63 eV, against a bar of 0.50 and 1.60 for predicting no change"}}, "known_limit": "Against 12 measured cases on GaN and SiC, ten of this method's conduction edges were within about 0.8 eV, as often high as low. MgO's was about 3 eV too low, and that of an oxide of Al and Ti 1.5 eV too high. So a change in the barrier for electrons between insulators was no better than predicting none.", "caveats": ["By our own rule, a cell is partly crystallised if its cations' strongest Bragg peak is over half a perfect crystal's. Glassy ones have 0.15 to 0.4 of it, and some lie between.", "The hybrid's gaps of these glasses can miss those of real films by about 2 eV either way. Silica's is 9.9 eV against a measured 8.9 (Afanas'ev and Stesmans, 2000), and MgO's barriers on GaN are 2.3 eV for holes and 0.1 for electrons, against a measured 1.2 and 2.8 (Supardan and colleagues, 2019)."], "against_photoemission": "This very pair wasn't compared. In the check's HfO₂ on GaN, the barrier for holes is 0.31 eV above the median of 2 series of measurements (whose values span 1.3 eV). Nitrogen moves the valence edge, and this design may miss by another amount.", "percent_of_stacks_with_a_gap": 100.0, "channel_gap_ev": 3.154, "values": {"electron_barrier_ev": 1.559, "hole_barrier_ev": 0.39, "insulator_gap_ev": 5.103, "density_g_cm3": 8.786, "optical_permittivity": 4.426}, "standard_errors_of_sampling": {"electron_barrier_ev": 0.082, "hole_barrier_ev": 0.095, "insulator_gap_ev": 0.081, "density_g_cm3": 0.059, "optical_permittivity": 0.056}, "partly_crystallised_but_counted_with_the_rest": {"stacks": "0 of 10", "cells_of_the_glass": "0 of 6"}, "definitions": "The barrier for holes is the channel's valence edge less the insulator's, and that for electrons is the insulator's conduction edge less the channel's. By our own rule, the glass's valence edge passes over one filled level for every 20 anions, which in oxides usually puts it 0.2 to 0.7 eV under the highest, and with nitrogen can put it further. Its conduction edge passes over up to as many empty levels that are spread over fewer than ten atoms.", "run_times": ["r²SCAN and HSE06 on the channel's crystal in our DFT code (4 atoms): 11 s on 16 vCPUs (Intel Xeon).", "melt, quench and vibrations of the glass with PET-MAD, 6 runs (100 atoms): 1,601 to 2,308 s each on 4 vCPUs (AMD EPYC).", "r²SCAN relaxation of the glass in our DFT code, 6 runs (100 atoms): 247 to 992 s each on 16 vCPUs (Intel Xeon).", "levels of the glass in our DFT code, once with HSE06 and twice with dielectric-dependent PBE0, 6 runs (100 atoms): 444 to 2,434 s each on 16 vCPUs (AMD EPYC, Intel Xeon).", "melt and quench of the insulator on the channel with PET-MAD, 10 runs (282 atoms): 756 to 1,665 s each on 16 vCPUs (AMD EPYC, Intel Xeon).", "r²SCAN relaxation of the stack in our DFT code, 10 runs (372 atoms): 411 to 921 s each on 16 vCPUs (AMD EPYC, Intel Xeon)."]}